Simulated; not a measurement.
{"what": "The passage of one CO molecule from the gas through monolayer 1H-MoS₂ with a vacancy of one Mo and all its six S neighbours.", "series": ["Gases through monolayer 1H-MoS₂ with a vacancy of one Mo and all its six S neighbours (the gas changes)", "CO through openings in monolayer 1H-MoS₂ (the opening changes)", "CO through sheets with a vacancy of one metal and all its six chalcogen neighbours (the sheet changes)"], "method": "Plane-wave PAW DFT in VASP 6.6.1, with Gaussian smearing of 0.01 eV, and a correction of the energy for the cell's dipole. Structures, and every value that names no other method, are from r²SCAN+rVV10 on Γ alone, at its own lattice constant. Structures, paths and vibrations are on quicker settings (450 eV, coarser grids and softer datasets), and the values under energies are single points at 500 eV. At each minimum and top the next lower total moment was tried too. So was the next higher, if the free guest and the empty sheet have that much, if moments were opposed, or if the gap for turning a spin was under 1.2 eV. Where a low-lying state had two or more unpaired electrons on separate atoms, one start with those opposed was tried as well. The values of HSE06+D3(BJ), rev-vdW-DF2, RPBE+D3(0) are single points at those structures, from r²SCAN+rVV10's lowest spin state and any of another total within 0.4 eV, and not their own minima or saddles. D3 is added by the library dftd3, with no three-body term. Each value under energies includes the change that r²SCAN+rVV10 gave on a shifted 2×2 k-mesh. The periodic cell is neutral, with one guest, and the sheet free-standing, with no substrate or field. Spin is collinear, with no spin–orbit coupling. Energies are static, with no zero-point or thermal terms, except where they say so.", "search": "The learned potential PET-MAD-S 1.6 proposed the structures. It relaxed the gas from 36 random places and turns within the sheet, each at a fixed height and within 3.4 Å of the defect's middle, and from ten above it. From 6 of the lowest of those in which the gas and the sheet stayed whole, it pulled the gas out to both sides, which gave 6 whole ways through. r²SCAN+rVV10 followed the lowest 2 unlike ones from end to end, by our own optimiser: each image was relaxed across the path, with a spring to its proposed place, and the saddles of any highest humps were then converged with no spring. A saddle's order was tested only in the gas's own vibrations. Minima were relaxed in r²SCAN+rVV10 with every atom free and the cell fixed. No way was tried on which the gas comes out in pieces or changes atoms with the sheet, and reactions weren't searched for, so a lower route or minimum may exist.", "lab_check": "This kind missed four of its five marks against measurements, in r²SCAN+rVV10, one of them only for want of two rates. The barriers out of bilayer silica's cage for Ar, Kr and Xe are 1% under, 11% over and 22% over those that we infer from release temperatures on Ru (Zhong et al., Adv. Funct. Mater. 29, 1806583), so their rise from Ar to Xe is 57% too steep. Ten wells on graphene are 19% deeper in all than values scaled from graphite's, and neon's twice as deep. Three wells' heights are within 4%. Of twelve measured limits on rates through perfect sheets, ten are met, and for two we have no rate. We found no measured barrier for a known vacancy, boundary or hole, so those are unchecked.", "known_errors": "The search can miss a lower path or minimum. Eight random cases were searched again, harder and from another seed: seven gave the same within 2 meV, and one a top 16% higher. In cells 1.8 times as large, three cases on graphene and h-BN had tops and wells within 7%. The other functionals are at the main one's lattice constant, so part of their spread is strain. In graphene and h-BN, RPBE gains about 0.8 eV for each Å by which the sheet's bonds lengthen in all, which can be most of a low barrier, and rev-vdW-DF2 a third of that. On the chalcogenides that turns the relaxations' noise into up to 0.01 eV, or all of helium's well. ", "definitions": "Energies count from the free, relaxed gas and the empty sheet, unless they say otherwise. The path runs from above the sheet to below it. A height is that of the gas's centre of mass over the sheet's middle plane, as that lies about the opening. A well is a minimum in which the gas is whole, and none of its atoms lies within 1.2 times their covalent radii's sum of one of the sheet's. A minimum that fails that test counts as bonded, but for a noble gas's. The energy that is simply called the well's is that of the lowest before the path's first hump, or where the faces are alike, of any deeper one after its last, whose mirror image would come first. One within the opening is any between the first and last humps, and can lie outside the sheet. The contacts are the shortest, and the tightest for the atoms' covalent radii, and needn't be whole shells. An element's widening is the mean move, away from the gas and within the sheet's plane, of its atom that is nearest to the gas and any up to 0.3 Å further. A tilt is the angle of the line from its O to its C from the upward normal.", "doubts": ["Some of these results are doubtful; see the notes after them."], "empty_sheet": {"cell": "Mo26S48", "lattice_constant_A": 3.176, "faces_are_alike": true, "widest_straight_channel_radius_to_the_nuclei_A": 3.09, "cell_moment_muB": {"r²SCAN+rVV10": 6.0, "HSE06+D3(BJ)": 6.0, "rev-vdW-DF2": 6.0, "RPBE+D3(0)": 6.0}, "largest_opposed_moments_in_the_atoms'_spheres_muB": {"HSE06+D3(BJ)": [1.12, -0.21]}, "gap_between_the_cells_levels_at_Γ_eV": {"r²SCAN+rVV10": 0.27, "HSE06+D3(BJ)": 0.69}, "about": "It was relaxed from the lowest form that an earlier search, in our DFT code, had found from starts near the plain cut. One whose atoms have hopped to other sites could be lower.", "largest_move_as_the_opening_relaxed_A": 0.31}, "free_gas": {"bonds_A": ["O–C 1.135"], "moment_muB": 0}, "outcome": "In r²SCAN+rVV10 the path's images show no hump of over 0.02 eV, so no saddle was climbed. The gas bonds to the opening on its way, so it may stay there, and block it or react further, instead of passing. The search met a minimum in which the gas has bonded to the sheet, 2.56 eV under the free gas in r²SCAN+rVV10, which includes any change in the sheet's own form.", "energies": {"well_over_the_free_gas_eV": {"r²SCAN+rVV10": -0.157, "HSE06+D3(BJ)": -0.227, "rev-vdW-DF2": -0.146, "RPBE+D3(0)": -0.169}, "bonded_minimum_over_the_free_gas_eV": {"r²SCAN+rVV10": -2.56, "HSE06+D3(BJ)": -2.46, "rev-vdW-DF2": -2.68, "RPBE+D3(0)": -2.23}}, "agreement": {"well_over_the_free_gas": "The 4 functionals span 0.081 eV (52% of r²SCAN+rVV10's value), and agree on the sign."}, "well": {"height_A": 3.69, "from_the_axis_A": 0.62, "tilt_degrees": 146, "own_bonds_A": ["O–C 1.136"], "closest_contacts_A": ["C to S 3.62", "C to S 3.65", "C to Mo 4.25", "C to Mo 4.28", "C to Mo 4.42", "C to Mo 4.47"], "bader_charge_e": -0.02, "largest_move_of_a_sheet_atom_A": 0.0, "cell_moment_muB": {"r²SCAN+rVV10": 6.0, "HSE06+D3(BJ)": 6.0, "rev-vdW-DF2": 6.0, "RPBE+D3(0)": 6.0}, "largest_opposed_moments_in_the_atoms'_spheres_muB": {"HSE06+D3(BJ)": [1.12, -0.24]}, "gap_between_the_cells_levels_at_Γ_eV": {"r²SCAN+rVV10": 0.26, "HSE06+D3(BJ)": 0.67}}, "bonded_minimum": {"height_A": 0.0, "from_the_axis_A": 0.93, "tilt_degrees": 90, "own_bonds_A": ["O–C 1.261"], "closest_contacts_A": ["C to Mo 1.96", "C to Mo 2.13"], "bader_charge_e": -1.09, "largest_move_of_a_sheet_atom_A": 0.2, "cell_moment_muB": 0, "largest_opposed_moments_in_the_atoms'_spheres_muB": {"r²SCAN+rVV10": [0.56, -0.52], "HSE06+D3(BJ)": [0.83, -0.9], "rev-vdW-DF2": [0.36, -0.34], "RPBE+D3(0)": [0.43, -0.37]}, "gap_between_the_cells_levels_at_Γ_eV": {"r²SCAN+rVV10": 0.43, "HSE06+D3(BJ)": 0.81}}, "path": {"about": "In r²SCAN+rVV10 on the quicker settings and the coarser mesh, with the smearing's entropy. Here energies count from the first image, in which the gas is already near the sheet, at about -0.10 eV from the free gas. The images include the saddles that were climbed. The others are only roughly relaxed, on springs, and can lie a few per cent over those. Of two humps that mirror each other only one was climbed. ", "images_height_A": [4.96, 4.42, 3.89, 3.33, 3.01, 2.5, 2.05, 1.63, 1.34, 0.93, 0.47, -0.03, -0.52, -0.95, -1.38, -1.7, -2.14, -2.6, -2.97, -3.38, -3.89, -4.42, -4.96], "images_eV": [0.0, -0.03, -0.05, -0.04, -0.48, -1.5, -1.69, -1.78, -2.08, -2.18, -2.34, -2.46, -2.32, -2.19, -2.01, -1.77, -1.63, -1.34, -0.27, -0.04, -0.05, -0.03, 0.01], "images_tilt_degrees": [175, 174, 171, 171, 162, 154, 154, 141, 132, 119, 102, 89, 77, 62, 48, 37, 26, 26, 16, 15, 22, 18, 18], "images_cell_moment_muB": [6.0, 6.0, 6.0, 6.0, 4.0, 4.0, 6.0, 6.0, 4.0, 4.0, 4.0, 4.0, 4.0, 4.0, 4.0, 6.0, 6.0, 4.0, 4.0, 6.0, 6.0, 6.0, 6.0]}, "structures": {"about": "Cartesian positions in Å, from r²SCAN+rVV10, of the guest and then of 24 of the sheet's atoms about its way.", "cell": [[14.29, 8.25, 0.0], [-14.29, 8.25, 0.0], [0.0, 0.0, 17.0]], "empty": ["Mo 3.09 -0.19 0.00", "S 4.69 -0.92 1.57", "S 4.69 -0.92 -1.57", "S -2.93 1.67 1.52", "S -2.93 1.67 -1.52", "Mo -1.40 2.75 0.00", "S -1.55 4.52 1.56", "S -1.55 4.52 -1.56", "Mo 1.40 2.75 0.00", "S 2.93 1.67 1.52", "S 2.93 1.67 -1.52", "Mo 0.00 -5.37 0.00", "Mo -1.74 -2.59 0.00", "S 0.00 -3.36 1.51", "S 0.00 -3.36 -1.51", "Mo 1.74 -2.59 0.00", "S 3.16 -3.60 1.58", "S 3.16 -3.60 -1.58", "Mo -4.77 -2.74 0.00", "S -3.16 -3.60 1.58", "S -3.16 -3.60 -1.58", "S -4.69 -0.92 1.57", "S -4.69 -0.92 -1.57", "Mo -3.09 -0.19 0.00"], "well": ["O -0.74 -0.49 4.10", "C -0.24 -0.11 3.15", "Mo 3.09 -0.20 0.00", "S 4.69 -0.92 1.57", "S 4.69 -0.92 -1.57", "S -2.93 1.67 1.52", "S -2.93 1.67 -1.52", "Mo -1.40 2.75 0.00", "S -1.55 4.52 1.56", "S -1.55 4.52 -1.56", "Mo 1.40 2.75 0.00", "S 2.93 1.67 1.52", "S 2.93 1.67 -1.52", "Mo 0.00 -5.37 0.00", "Mo -1.74 -2.59 0.00", "S 0.00 -3.36 1.51", "S 0.00 -3.36 -1.51", "Mo 1.74 -2.59 0.00", "S 3.16 -3.60 1.57", "S 3.16 -3.60 -1.57", "Mo -4.77 -2.75 0.00", "S -3.16 -3.60 1.57", "S -3.16 -3.60 -1.57", "S -4.69 -0.92 1.57", "S -4.69 -0.92 -1.57", "Mo -3.09 -0.20 0.00"], "bonded_minimum": ["O -0.84 0.42 0.00", "C 0.04 1.32 0.00", "Mo 3.08 -0.18 0.00", "S 4.69 -0.93 1.56", "S 4.69 -0.93 -1.56", "S -3.09 1.78 1.58", "S -3.09 1.78 -1.57", "Mo -1.56 2.72 0.00", "S -1.57 4.51 1.56", "S -1.57 4.51 -1.56", "Mo 1.49 2.65 0.00", "S 3.03 1.67 1.55", "S 3.03 1.67 -1.55", "Mo 0.01 -5.39 0.00", "Mo -1.65 -2.61 0.00", "S 0.03 -3.40 1.52", "S 0.03 -3.40 -1.53", "Mo 1.71 -2.59 0.00", "S 3.14 -3.61 1.57", "S 3.14 -3.61 -1.57", "Mo -4.72 -2.72 0.00", "S -3.12 -3.60 1.56", "S -3.12 -3.60 -1.57", "S -4.64 -0.89 1.57", "S -4.64 -0.89 -1.56", "Mo -3.06 -0.10 0.00"]}, "notes_on_the_results": {"doubts": ["Another proposed path gave no reliable top, and could be lower."]}, "run_times": ["r²SCAN+rVV10 relaxations of the perfect sheet's unit in VASP, at eight lattice constants (3 atoms): 1,317 s on 8 vCPUs (AMD EPYC).", "r²SCAN+rVV10 relaxation in VASP, with any trials of other spin states, 4 runs (74 to 76 atoms): 7,431 to 21,769 s each on 32 vCPUs (AMD EPYC, Intel Xeon).", "r²SCAN+rVV10 relaxation in VASP, with any trials of other spin states (2 atoms): 258 s on 8 vCPUs (AMD EPYC).", "a search for resting places and paths, by the learned potential PET-MAD-S 1.6 (76 atoms): 970 s on 8 vCPUs (Intel Xeon).", "r²SCAN+rVV10 relaxation of one image across its path, in VASP, 74 runs (76 atoms): 1,293 to 12,160 s each on 16 vCPUs (AMD EPYC, Intel Xeon).", "r²SCAN+rVV10 search for a saddle in VASP, which didn't settle, 2 runs (76 atoms): 6,942 to 19,281 s each on 32 vCPUs (AMD EPYC).", "single points in VASP, with any trials of other spin states, by r²SCAN+rVV10, rev-vdW-DF2, RPBE+D3(0), 3 runs (74 to 76 atoms): 21,208 to 23,780 s each on 16 vCPUs (AMD EPYC).", "single points in VASP, with any trials of other spin states, by r²SCAN+rVV10, HSE06+D3(BJ), 3 runs (74 to 76 atoms): 14,571 to 31,167 s each on 32 vCPUs (AMD EPYC).", "the guest's vibrations by finite differences, in r²SCAN+rVV10, in VASP (2 atoms): 657 s on 8 vCPUs (AMD EPYC).", "single points in VASP, with any trials of other spin states, by r²SCAN+rVV10, rev-vdW-DF2, RPBE+D3(0) (2 atoms): 249 s on 8 vCPUs (AMD EPYC).", "single points in VASP, with any trials of other spin states, by r²SCAN+rVV10, HSE06+D3(BJ) (2 atoms): 174 s on 8 vCPUs (AMD EPYC).", "single points in VASP, with any trials of other spin states, by r²SCAN+rVV10 (2 atoms): 113 s on 8 vCPUs (AMD EPYC)."]}